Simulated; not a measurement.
{"formula": "KHPO3F", "space_group": "P2_1", "property": "spin–orbit splittings at the band edges", "method": {"name": "r²SCAN with spin–orbit coupling", "program": "dft", "known_error": "In our tests on 11 semiconductors with no atom heavier than tellurium, r²SCAN's split-off energies were typically 5% under the measured ones (in Carrier and Wei, arXiv:cond-mat/0403409), while its gaps are usually too narrow, and its spin splittings have had only one test against measurement (Sakano et al., arXiv:1205.3005)."}, "notes": ["The bands, and so the gap, were made self-consistent with spin–orbit coupling, with no atom moved.", "The remaining notes are on the crystal's structure and ground state.", "The gap in r²SCAN is typically 20 to 30% too narrow, by our tests."], "structure": {"cell": {"a": 7.207, "b": 14.023, "c": 7.669, "beta": 90.55}, "sites": [["K", "2a", 0.0029, 0, 0.194], ["K", "2a", 0.3074, 0.4946, 0.2791], ["K", "2a", 0.3052, 0.7368, 0.5946], ["K", "2a", 0.3778, 0.2661, 0.9251], ["H", "2a", 0.0418, 0.3176, 0.6198], ["H", "2a", 0.0715, 0.0972, 0.5206], ["H", "2a", 0.1812, 0.8493, 0.9214], ["H", "2a", 0.3606, 0.9458, 0.4127], ["P", "2a", 0.1469, 0.7372, 0.1206], ["P", "2a", 0.1942, 0.9925, 0.7173], ["P", "2a", 0.1977, 0.2559, 0.4048], ["P", "2a", 0.4547, 0.5093, 0.7811], ["O", "2a", 0.0048, 0.2993, 0.8084], ["O", "2a", 0.0412, 0.0456, 0.6117], ["O", "2a", 0.0798, 0.3355, 0.4957], ["O", "2a", 0.0852, 0.1666, 0.3788], ["O", "2a", 0.1047, 0.9426, 0.8669], ["O", "2a", 0.2381, 0.7845, 0.9569], ["O", "2a", 0.2897, 0.6967, 0.2399], ["O", "2a", 0.3057, 0.2959, 0.2594], ["O", "2a", 0.3268, 0.9359, 0.6093], ["O", "2a", 0.3395, 0.546, 0.6331], ["O", "2a", 0.3608, 0.4631, 0.9311], ["O", "2a", 0.3784, 0.9454, 0.2818], ["F", "2a", 0.0419, 0.6495, 0.0326], ["F", "2a", 0.3144, 0.0768, 0.7965], ["F", "2a", 0.343, 0.2297, 0.5565], ["F", "2a", 0.4362, 0.0992, 0.1426]], "relaxed_in": "r²SCAN", "starting_structure": "a measured one from the Crystallography Open Database"}, "values": {"r²SCAN_gap_without_the_coupling_eV": 6.04, "r²SCAN_gap_with_the_coupling_eV": 6.04, "valence_top_at": "Γ", "conduction_bottom_at": "Γ", "valence_spin_splitting_meV": 0, "valence_spin_splitting_coefficient_α_eV_Å": "under 0.05", "conduction_spin_splitting_meV": 0, "conduction_spin_splitting_coefficient_α_eV_Å": "under 0.05"}, "ground_state": {"method": "r²SCAN", "program": "dft", "energy_above_hull_meV_per_atom": 0, "magnetic_order": "none"}, "notes_on_the_results": {"notes": ["Without the coupling, neither edge is a threefold level that lies clear of the other bands, so no split-off energy is given.", "Spins at the valence edge: the band's two branches lie within 1 meV of each other. Near Γ they have no splitting that is linear in k, or one with a coefficient under 0.05 eV Å.", "Spins at the conduction edge: the band's two branches lie within 1 meV of each other. Near Γ they have no splitting that is linear in k, or one with a coefficient under 0.05 eV Å."]}, "run_times": {"this_property": ["r²SCAN+SOC single point with band energies (56 atoms, 18 k-points, with a search for the band edges over many further k-points): 5.0 min on 16 vCPUs (AMD EPYC)."]}}